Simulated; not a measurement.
{"material": "amorphous SiO₂/largely crystalline HfO₂ with an oxide layer of 75% Cs and 25% Ga", "family": "dipole layers between amorphous silica and largely crystalline hafnia", "design": {"dopant": "Ga", "codopant": "Cs", "share": 75}, "added_cations_1e14_per_cm2": {"Cs": 5.44, "Ga": 1.81}, "method": "Learned potentials made this structure. NEP89 quenched the two films, and PET-MAD relaxed them, and then, with every mass set to 25 u, melted the middle of the stack at 5000 K, held it at 3200 K for 4.5 ps, cooled it to 1400 K in 9 ps and then to 100 K, and relaxed it. r²SCAN at 500 eV (PAW, Γ point, dipole correction) then relaxed it for up to 12 steps, towards 0.12 eV/Å. Atoms tagged 0 stayed where the potentials put them, and those tagged 2 moved as one body. The undoped stacks' and crystalline oxides' values were calculated beforehand in the DFT code, with the same PAW files. A threshold shift is the vacuum step of a blank, which is the same stack with a layer of HfO₂, less this stack's.", "check_against_measurements": "This method missed its check: for six elements, differences between mean shifts were 0.32 V off, where 0.25 was allowed and predicting no change gives 0.44. That supports a large change's direction, and not its size. The other quantities are unchecked. No measured shift was compared for Cs. No measured shift was compared for Ga.", "limits": "There is no silicon channel, gate metal or fixed charge, and the layer was put at the interface by hand. The potentials have no explicit long-range electrostatics. PET-MAD's energies favour large dipoles more than r²SCAN's do, so it probably exaggerates differences between layers. The slab's free faces can set its gap. The melt's height is fixed by an assumed volume for each oxide, which the added thickness mostly repeats.", "note": "This is one small glass. Its step scatters from glass to glass by 0.6 to 1.2 V, depending on the layer, so only the mean of many is a prediction. A state's shares are as the DFT code divides it among the atoms, and another division would give other shares.", "zero_of_the_shifts": "The blank only adds HfO₂ to HfO₂, which should shift nothing, yet its vacuum step lies 0.26 ± 0.05 V from that of the stack with no layer, for an unknown cause. So the zero of these shifts is unsure by about that much, and those from the blank were mostly more negative than the measured ones.", "threshold_shift_of_all_cells_V": {"mean": -1.679, "standard_error": 0.126, "cells": 123, "mean_from_the_stack_with_no_layer": -1.419}, "r2SCAN": {"vacuum_step_hafnia_less_silica_eV": -0.769, "slab_gap_eV": 2.814, "highest_filled_state_shares": {"O": 0.94, "Si": 0.05, "Hf": 0.0, "Cs": 0.01, "Ga": 0.0}, "lowest_empty_state_shares": {"O": 0.5, "Si": 0.3, "Hf": 0.0, "Cs": 0.02, "Ga": 0.18}, "threshold_shift_V": -0.521, "largest_force_left_eV_per_angstrom": 0.081, "dopants": {"Cs": {"effective_coordination_number": 6.28, "oxygen_bond_angstrom": 3.115, "share_of_its_oxygens_on_Si": 0.62, "share_of_its_oxygens_on_Hf": 0.48}, "Ga": {"effective_coordination_number": 3.61, "oxygen_bond_angstrom": 1.839, "share_of_its_oxygens_on_Si": 0.62, "share_of_its_oxygens_on_Hf": 0.38}}, "Si_O_Si_bridges": 42, "oxygens_on_one_Si": 11, "O_O_bonds": 0}, "structure_from_the_learned_potentials": {"cell_angstrom": [10.5, 10.5, 30.0], "elements": "O Si O Si O O O Si Si Si Si O O O O O O O Si O O O O O O O O Si Si O O O Si Si Si Si O O O O O Si O Si Si O O Si O O O Si Si Si O O Si O O O O O O O O O O Si Si O O Si O O O Hf Hf O O O O Hf Hf O O Hf O O O Hf Hf O Hf O O O O O O Hf Hf Hf O Hf Hf O O O O O O O O O Hf Hf Hf O O O O Hf Hf O O O Hf O O Hf O Hf Hf O Hf O O O O Hf O O O O Cs Ga O Cs O O O Cs O Cs Cs Ga Cs O", "tags": "00011100100010000111001100100010110000110000111000011111110011111011111012211122112222122111112111222211121111111112222122222211112121212212222211111111111111", "positions_angstrom": [[5.39, 8.342, 5.863], [2.246, 3.444, 5.947], [2.34, 6.485, 7.931], [3.465, 8.85, 10.989], [9.036, 5.19, 10.699], [6.727, 10.273, 11.2], [1.194, 2.421, 5.229], [0.856, 8.887, 6.445], [7.589, 5.117, 10.001], [4.861, 2.137, 6.561], [2.404, 6.354, 6.302], [0.125, 1.775, 7.554], [0.361, 0.192, 9.882], [1.341, 10.381, 6.008], [5.27, 7.155, 8.179], [6.27, 3.005, 6.573], [5.158, 4.375, 8.422], [3.674, 3.681, 10.285], [1.499, 0.858, 10.827], [9.093, 9.367, 10.664], [3.773, 2.955, 5.654], [7.704, 4.504, 8.457], [1.133, 3.35, 14.504], [3.569, 5.495, 12.207], [3.962, 6.274, 5.933], [1.108, 8.76, 8.043], [2.346, 7.921, 10.258], [6.443, 4.4, 7.426], [5.823, 9.786, 6.477], [7.312, 9.922, 5.888], [8.452, 1.397, 10.129], [1.628, 7.661, 5.707], [7.19, 7.456, 13.986], [0.594, 3.608, 16.061], [0.986, 2.712, 8.534], [5.941, 8.342, 9.034], [6.418, 5.698, 6.434], [5.719, 9.681, 8.105], [2.789, 10.345, 11.046], [2.581, 1.142, 14.556], [4.353, 1.982, 8.113], [0.433, 1.247, 6.051], [5.031, 0.62, 6.003], [8.786, 10.09, 6.44], [1.872, 2.145, 13.59], [4.824, 8.674, 10.154], [3.93, 8.189, 12.389], [1.553, 7.498, 8.944], [9.752, 8.802, 6.178], [9.444, 0.815, 5.589], [1.853, 4.984, 5.612], [2.861, 4.226, 11.558], [0.122, 5.126, 10.179], [7.643, 8.919, 11.161], [1.049, 1.415, 12.298], [2.906, 3.081, 12.695], [7.07, 1.464, 11.065], [10.035, 2.375, 16.256], [0.121, 3.906, 9.182], [8.699, 10.322, 8.056], [7.269, 7.975, 9.819], [6.323, 5.576, 10.781], [6.828, 8.747, 14.795], [0.318, 6.595, 9.537], [1.816, 2.069, 9.779], [2.088, 3.343, 7.546], [1.288, 4.766, 11.266], [9.273, 0.1, 9.599], [4.77, 3.032, 9.301], [7.098, 2.103, 12.477], [5.982, 2.283, 10.077], [5.295, 6.881, 6.577], [3.555, 4.244, 20.884], [7.736, 0.578, 24.767], [7.408, 9.328, 22.953], [4.736, 5.863, 20.616], [7.202, 0.466, 19.248], [8.87, 7.511, 20.736], [10.177, 0.583, 24.716], [4.879, 9.334, 22.757], [0.717, 8.936, 19.01], [2.25, 4.212, 19.234], [1.046, 4.078, 23.242], [2.485, 4.077, 24.768], [4.926, 7.582, 24.715], [8.882, 5.828, 24.342], [6.062, 4.128, 21.102], [7.736, 4.078, 24.771], [2.159, 2.328, 22.954], [9.867, 2.263, 20.721], [8.546, 5.741, 16.645], [8.785, 5.681, 18.859], [7.481, 7.594, 19.27], [8.586, 9.407, 19.058], [2.486, 0.577, 24.768], [0.935, 5.886, 19.183], [6.26, 2.434, 19.224], [10.347, 5.069, 16.091], [7.408, 2.329, 22.955], [3.63, 5.827, 24.343], [3.631, 9.326, 24.342], [6.296, 4.079, 23.243], [3.423, 9.105, 19.129], [9.996, 5.792, 20.582], [10.016, 9.362, 20.523], [2.158, 9.328, 22.954], [6.218, 5.836, 19.178], [6.093, 7.599, 21.058], [6.105, 9.227, 19.064], [0.824, 7.583, 21.174], [3.421, 5.922, 18.938], [3.29, 2.397, 19.262], [7.496, 0.922, 17.306], [3.532, 7.483, 21.068], [4.74, 2.514, 20.582], [1.045, 0.578, 23.243], [8.882, 2.328, 24.344], [10.177, 4.083, 24.712], [10.131, 2.335, 22.758], [0.829, 3.871, 20.81], [7.737, 7.578, 24.768], [1.046, 7.578, 23.24], [8.881, 9.328, 24.343], [2.486, 7.576, 24.766], [10.13, 9.337, 22.756], [10.13, 5.837, 22.757], [4.744, 9.133, 20.594], [8.991, 2.654, 18.929], [8.53, 0.708, 20.786], [2.112, 7.586, 19.583], [2.158, 5.826, 22.954], [7.42, 4.147, 19.453], [6.296, 7.578, 23.242], [5.56, 0.559, 20.917], [6.295, 0.577, 23.242], [7.699, 7.394, 17.291], [7.409, 5.827, 22.956], [10.177, 7.583, 24.713], [0.63, 0.643, 21.024], [3.631, 2.327, 24.344], [4.881, 2.334, 22.76], [4.926, 4.082, 24.715], [4.927, 0.579, 24.714], [4.88, 5.836, 22.758], [9.274, 9.568, 16.107], [4.975, 6.586, 12.175], [5.926, 6.443, 13.685], [4.818, 7.927, 16.636], [1.716, 3.641, 17.256], [8.304, 6.501, 14.74], [7.53, 4.062, 17.054], [2.098, 0.581, 17.435], [8.748, 4.136, 20.982], [5.262, 0.347, 13.825], [4.708, 3.876, 15.211], [8.471, 2.422, 17.142], [0.579, 6.67, 13.475], [7.706, 7.952, 12.441]]}, "structure_after_r2SCAN": {"cell_angstrom": [10.5, 10.5, 30.0], "elements": "O Si O Si O O O Si Si Si Si O O O O O O O Si O O O O O O O O Si Si O O O Si Si Si Si O O O O O Si O Si Si O O Si O O O Si Si Si O O Si O O O O O O O O O O Si Si O O Si O O O Hf Hf O O O O Hf Hf O O Hf O O O Hf Hf O Hf O O O O O O Hf Hf Hf O Hf Hf O O O O O O O O O Hf Hf Hf O O O O Hf Hf O O O Hf O O Hf O Hf Hf O Hf O O O O Hf O O O O Cs Ga O Cs O O O Cs O Cs Cs Ga Cs O", "tags": "00011100100010000111001100100010110000110000111000011111110011111011111012211122112222122111112111222211121111111112222122222211112121212212222211111111111111", "positions_angstrom": [[5.39, 8.342, 5.863], [2.246, 3.444, 5.947], [2.34, 6.485, 7.931], [3.501, 8.822, 11.004], [9.047, 5.177, 10.702], [6.788, 10.458, 11.11], [1.194, 2.421, 5.229], [0.856, 8.887, 6.445], [7.59, 5.054, 10.034], [4.861, 2.137, 6.561], [2.404, 6.354, 6.302], [0.125, 1.775, 7.554], [0.45, 0.108, 9.752], [1.341, 10.381, 6.008], [5.27, 7.155, 8.179], [6.27, 3.005, 6.573], [5.158, 4.375, 8.422], [3.696, 3.648, 10.287], [1.533, 0.79, 10.741], [9.126, 9.48, 10.696], [3.773, 2.955, 5.654], [7.704, 4.504, 8.457], [0.904, 3.229, 14.23], [3.621, 5.38, 12.279], [3.962, 6.274, 5.933], [1.108, 8.76, 8.043], [2.413, 7.916, 10.208], [6.443, 4.4, 7.426], [5.823, 9.786, 6.477], [7.312, 9.922, 5.888], [8.599, 1.484, 9.997], [1.628, 7.661, 5.707], [7.082, 7.701, 13.802], [0.134, 3.557, 15.653], [0.986, 2.712, 8.534], [5.941, 8.342, 9.034], [6.418, 5.698, 6.434], [5.719, 9.681, 8.105], [2.85, 10.327, 10.99], [2.454, 1.026, 14.424], [4.353, 1.982, 8.113], [0.433, 1.247, 6.051], [5.031, 0.62, 6.003], [8.786, 10.09, 6.44], [1.759, 2.036, 13.452], [4.921, 8.63, 10.251], [3.854, 8.107, 12.398], [1.553, 7.498, 8.944], [9.752, 8.802, 6.178], [9.444, 0.815, 5.589], [1.853, 4.984, 5.612], [2.866, 4.175, 11.563], [0.13, 5.119, 10.188], [7.627, 9.055, 11.044], [0.962, 1.281, 12.18], [2.842, 2.957, 12.611], [7.225, 1.597, 10.925], [9.569, 2.33, 15.786], [0.121, 3.906, 9.182], [8.699, 10.322, 8.056], [7.36, 8.127, 9.676], [6.336, 5.623, 10.761], [6.629, 9.075, 14.409], [0.329, 6.598, 9.558], [1.822, 2.055, 9.759], [2.088, 3.343, 7.546], [1.323, 4.769, 11.246], [9.35, 0.123, 9.546], [4.785, 3.037, 9.285], [7.373, 2.388, 12.25], [6.075, 2.356, 9.978], [5.295, 6.881, 6.577], [3.038, 4.302, 20.412], [7.192, 0.637, 24.22], [6.864, 9.387, 22.407], [4.214, 5.918, 20.078], [6.67, 0.526, 18.694], [8.319, 7.558, 20.158], [9.633, 0.642, 24.17], [4.335, 9.393, 22.211], [0.16, 8.94, 18.451], [1.72, 4.263, 18.815], [0.501, 4.137, 22.696], [1.941, 4.136, 24.222], [4.382, 7.642, 24.169], [8.338, 5.887, 23.796], [5.547, 4.186, 20.56], [7.192, 4.137, 24.225], [1.614, 2.387, 22.408], [9.324, 2.298, 20.188], [8.12, 5.798, 16.204], [8.304, 5.726, 18.299], [6.896, 7.674, 18.698], [8.042, 9.468, 18.506], [1.942, 0.636, 24.222], [0.418, 5.932, 18.678], [5.747, 2.503, 18.673], [9.886, 4.997, 15.594], [6.864, 2.388, 22.409], [3.086, 5.886, 23.797], [3.087, 9.385, 23.796], [5.751, 4.138, 22.697], [2.886, 9.156, 18.596], [9.462, 5.861, 20.056], [9.474, 9.391, 19.969], [1.614, 9.387, 22.408], [5.7, 5.856, 18.644], [5.55, 7.66, 20.492], [5.554, 9.304, 18.504], [0.282, 7.657, 20.626], [2.908, 5.944, 18.412], [2.822, 2.483, 18.744], [6.959, 0.986, 16.753], [2.995, 7.537, 20.533], [4.249, 2.576, 20.063], [0.501, 0.637, 22.697], [8.338, 2.388, 23.798], [9.633, 4.142, 24.166], [9.587, 2.394, 22.212], [0.294, 3.927, 20.327], [7.192, 7.637, 24.222], [0.502, 7.637, 22.694], [8.337, 9.387, 23.796], [1.942, 7.636, 24.22], [9.586, 9.396, 22.21], [9.585, 5.896, 22.211], [4.207, 9.195, 20.049], [8.476, 2.699, 18.39], [7.977, 0.777, 20.246], [1.594, 7.631, 19.046], [1.614, 5.886, 22.408], [6.909, 4.2, 18.915], [5.751, 7.637, 22.696], [5.047, 0.618, 20.372], [5.751, 0.636, 22.696], [7.028, 7.366, 16.751], [6.864, 5.886, 22.41], [9.633, 7.642, 24.167], [0.095, 0.691, 20.454], [3.087, 2.386, 23.798], [4.336, 2.393, 22.214], [4.382, 4.141, 24.169], [4.383, 0.639, 24.168], [4.335, 5.896, 22.212], [9.038, 9.698, 15.715], [4.974, 6.539, 12.161], [5.904, 6.553, 13.691], [4.279, 8.506, 15.797], [1.178, 3.636, 16.902], [8.341, 6.92, 14.484], [7.058, 4.116, 16.494], [1.554, 0.656, 17.108], [8.22, 4.199, 20.441], [5.44, 1.06, 13.846], [4.067, 4.214, 15.663], [7.969, 2.47, 16.602], [0.508, 6.803, 13.34], [7.541, 8.002, 12.225]]}, "run_times": ["melt and quench of 2 cells with the learned potential PET-MAD, 64 runs (158 atoms): 3,193 to 6,081 s each on 4 vCPUs (AMD EPYC).", "r²SCAN relaxation, 125 runs (158 atoms): 126 to 1,366 s each on 16 vCPUs (AMD EPYC, Intel Xeon).", "HSE06 single point, 4 runs (158 atoms): 643 to 978 s each on 16 vCPUs (AMD EPYC, Intel Xeon)."]}